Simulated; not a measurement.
{"formula": "Ta2FeSi2", "space_group": "C2/m", "property": "plasma frequency and Fermi velocity", "method": {"name": "r²SCAN", "program": "The DFT code and BoltzTraP2 26.3.1", "known_error": "In our tests on 28 metals, its plasma frequencies missed the measured ones by 13% in the median and were mostly too high, most of all in the magnets Fe and FeSn, at 1.7 and 2.6 times the measured."}, "notes": ["BoltzTraP2 interpolated the bands from 558 irreducible k-points. The sums over the Fermi surface are at 300 K, without spin–orbit coupling. The plasma frequency is Drude's, unscreened. All electrons are taken to have one mean free path λ, which isn't calculated. Correlations that make electrons heavier are left out.", "These are the figures of the magnetic order that is given, and can change much with that order.", "The remaining notes are on the crystal's structure and ground state.", "r²SCAN puts the magnetic metals Cr, Fe and Co too low in energy beside many of their compounds, so one that has been made can seem unstable, most of all where that element is among its competing phases."], "caution": "The crystal's structure or ground state is in some doubt; see the notes after the results.", "values": {"plasma_frequency_eV": 1.86, "rms_fermi_velocity_1e5_m_per_s": 2.09, "resistivity_times_mean_free_path_1e-16_ohm_m2": 32.5, "lowest_plasma_frequency_eV": 1.65, "highest_plasma_frequency_eV": 2.13, "resistivity_times_mean_free_path_along_best_axis_1e-16_ohm_m2": 26.2, "resistivity_times_mean_free_path_along_worst_axis_1e-16_ohm_m2": 37.6}, "structure": {"cell": {"a": 9.536, "b": 3.73, "c": 9.004, "beta": 118.88}, "sites": [["Ta", "4i", 0.0084, 0, 0.1768], ["Ta", "4i", 0.1899, 0, 0.6003], ["Fe", "4i", 0.2788, 0, 0.1259], ["Si", "4i", 0.3565, 0, 0.9273], ["Si", "4i", 0.4848, 0, 0.6225]], "relaxed_in": "r²SCAN", "starting_structure": "a calculated one from the Alexandria database"}, "ground_state": {"method": "r²SCAN", "program": "dft", "energy_above_hull_meV_per_atom": 56, "magnetic_order": "antiferromagnetic"}, "notes_on_the_results": {"notes": ["The plasma frequency is 2.13 eV at 14° from c, 1.75 along b and 1.65 at 14° from the normal to the bc plane, with a root mean square of 1.86. On their own k-mesh, these sums have 0.42 states per eV and atom at the Fermi level.", "The resistivity times λ is 26.2 × 10⁻¹⁶ Ω m² at 8° from c, 36.4 along b and 37.6 at 8° from the normal to the bc plane, with a harmonic mean of 32.5.", "The remaining notes are on the crystal's structure and ground state.", "DFT often gives a metal weak moments that the real one lacks, so this one's may not be real."]}, "run_times": {"this_property": ["r²SCAN single point with band energies, 6 runs (20 atoms, 320 k-points, spin-polarised): from 39 s (bands at 80 k-points) to 80 s (bands at 320 k-points) on 16 vCPUs (AMD EPYC), summing to 6.2 min.", "BoltzTraP2, band interpolation and Boltzmann transport, 3 runs (20 atoms): from 5 s (14 bands, 80 irreducible k-points) to 7 s (16 bands, 558 irreducible k-points) on 4 vCPUs (AMD EPYC), summing to 18 s.", "Together these used 1.7 vCPU-hours."]}}